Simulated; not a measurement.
{"formula": "HfTiPdCu", "space_group": "P4mm", "property": "orbital make-up of the electronic states", "method": {"name": "r²SCAN, with Löwdin's projections of the states", "program": "our DFT code", "known_error": "In our tests on 61 crystals, our DFT code and VASP agreed within 0.05 eV on a centre and 1 point on a share nine times in ten, but another choice of orbitals often changes a share by 10 to 60% of itself, and typically moves a centre by 0.1 eV, or by 0.3 for an early metal's d and 0.7 for a metal's p."}, "notes": ["Our DFT code projects the states on free atoms' orbitals, made orthogonal by Löwdin's method, and our own script averages over energy, so counts and shares are approximate.", "A shell's centre is the mean energy of the middle 80% of its filled states, over all its element's atoms, and its marks are the means around their 10% and 90% points. Its count includes its share of the bonds, so a formally empty shell has one too.", "Energies are from the Fermi level, and states are counted down to −12 eV, or −17 for Hf 5d and Ti 3d. A shell may have gaps between its marks, so its centre is a mean and needn't be a level. Weight in a distant band can pull a mark far out, and the centre too.", "Densities of states are of both spins, and are converged to about 5%, except beside narrow peaks and in dips. Those at the Fermi level are averaged over about 0.1 eV, so beside a steep edge they take in its tail.", "The rest of the states lies in shells that aren't named, such as most elements' outer s, or in no orbital, as between the atoms. Most metals' empty p shells aren't projected on, so their neighbours' counts and shares take in part of that weight.", "These states are calculated without spin–orbit coupling, which would split Hf 5d."], "values": {"filled_shells": {"Hf 5d": {"electrons_per_atom": 3.2, "centre_eV": -1.82, "lower_mark_eV": -4.4, "upper_mark_eV": -0.5}, "Ti 3d": {"electrons_per_atom": 2.8, "centre_eV": -1.49, "lower_mark_eV": -4.1, "upper_mark_eV": -0.3}, "Pd 4d": {"electrons_per_atom": 9.3, "centre_eV": -3.54, "lower_mark_eV": -4.8, "upper_mark_eV": -1.8}, "Cu 3d": {"electrons_per_atom": 9.7, "centre_eV": -3.25, "lower_mark_eV": -4.4, "upper_mark_eV": -2.2}}, "states_at_the_fermi_level_per_eV_per_atom": 0.53, "mean_states_per_eV_per_atom_in_ranges_from_the_fermi_level": {"−1.5 to 0 eV": 0.91, "−0.3 to 0 eV": 0.49, "0 to 0.3 eV": 0.53, "0 to 1.5 eV": 0.62}, "shares_at_the_fermi_level_percent": {"Ti 3d": 40, "Hf 5d": 26, "Pd 4d": 6, "Cu 3d": 2, "the rest": 27}, "states_at_the_fermi_level_per_eV_per_atom_of_its_element": {"Hf 5d": 0.55, "Ti 3d": 0.84, "Pd 4d": 0.12, "Cu 3d": 0.046}}, "structure": {"cell": {"a": 3.229, "c": 6.174}, "sites": [["Hf", "1a", 0, 0, 0], ["Ti", "1b", 0.5, 0.5, 0.301], ["Pd", "1a", 0, 0, 0.5273], ["Cu", "1b", 0.5, 0.5, 0.7546]], "relaxed_in": "r²SCAN", "starting_structure": "a calculated one from the Alexandria database"}, "ground_state": {"method": "r²SCAN", "program": "our DFT code", "energy_above_hull_meV_per_atom": 40, "magnetic_order": "none"}, "notes_on_the_results": {"notes": ["Within 1.5 eV of the Fermi level the density of states, per eV and atom and averaged over about 0.1 eV, is highest (1.81) at −0.85 eV. It stays above half of that from −1.03 to −0.53 eV. Within 1.5 eV of the Fermi level it is lowest (0.43) at +0.85 eV."]}, "run_times": {"this_property": ["Our DFT code, r²SCAN single point with density of states (4 atoms, 726 k-points, 4,400-point k-mesh for the density of states): 46 s on 4 vCPUs (AMD EPYC)."]}}